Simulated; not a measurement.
{"formula": "ZrCu2Zn", "space_group": "Fm-3m", "property": "Raman spectrum", "method": {"name": "harmonic modes at Γ, from force constants by perturbation theory in r²SCAN", "program": "The DFT code, with our own scripts for the modes and their symmetries", "known_error": "In our tests on 8 metals, half of 23 measured Raman lines were met within 2.1%, but three were 13 to 15% off."}, "notes": ["The lines' areas aren't calculated.", "The k-points can move a metal's low modes far: in our tests a denser mesh raised one by half in one metal, and made a large imaginary one real in another."], "caution": "Some of these results are doubtful; see the notes after them.", "values": {"lines_allowed_by_symmetry": 1, "strongest_line_cm-1": 138, "strongest_line_percent_of_area": null, "strongest_line_efficiency_1e-9_per_cm_per_sr": null, "total_efficiency_1e-9_per_cm_per_sr": null, "lines": [{"frequency_cm-1": 138, "symmetry": "T2g", "kinetic_energy_and_motion": "Cu 100%"}], "optical_modes_by_where_symmetry_allows_them": {"Raman": "T2g", "infrared": "2T1u"}}, "structure": {"cell": {"a": 6.16}, "sites": [["Zr", "4a", 0, 0, 0], ["Cu", "8c", 0.25, 0.25, 0.25], ["Zn", "4b", 0.5, 0.5, 0.5]], "relaxed_in": "r²SCAN", "starting_structure": "a measured one from the Crystallography Open Database"}, "ground_state": {"method": "r²SCAN", "program": "dft", "energy_above_hull_meV_per_atom": 0, "magnetic_order": "none"}, "notes_on_the_results": {"notes": ["In r²SCAN the crystal has no gap, so any laser would be in resonance.", "A separate calculation of its harmonic spectrum, by frozen waves, found no imaginary mode at its own wavevectors."]}, "run_times": {"this_property": ["r²SCAN DFPT Γ-point phonons with their ground state (4 atoms, 15×15×15 k-mesh): 2.0 min on 16 vCPUs (AMD EPYC)."]}}